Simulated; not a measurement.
{"step": "HBr* → Br* + H*", "face": "Al₃Ta(110)", "about": "Part of a network of reactions for the thermal atomic layer deposition of Al3Ta on itself. The slab was cut from the crystal at rev-vdW-DF2's lattice (a = 3.846, c = 8.550 Å), and is 8.1 Å thick, with its lowest 57% of atoms held and Al outermost. In rev-vdW-DF2 it had the lowest surface energy of 23 endings of 9 low-index faces that aren't polar, each in its smallest cell, at chemical potentials midway between those of the film's equilibria with its two neighbouring solids. In rev-vdW-DF2's tests of this slab with Cl, CO and an adatom, a finer k-mesh than the energies' moved an energy of adsorption by up to 0.01 eV (0.7%), a wider cell (where the site was the same) by 0.01 eV (0.6%), and more held layers by 0.04 eV (2.3%), where the percentages are of those energies' mean size.", "method": "Plane-wave PAW DFT in our DFT code. rev-vdW-DF2 made the structures and vibrations, from starts that learned potentials proposed, and r²SCAN+rVV10, optB88-vdW and RPBE are single points on those structures. optB88-vdW is close kin to rev-vdW-DF2, so their agreement shows little, and RPBE has no dispersion, so it binds large fragments too weakly. A star marks what is adsorbed. Each fragment is alone in its cell on a clean face, where a film that grows is crowded and rough. Energies are electronic, with no zero-point energy unless they say so. The slab is Al66Ta18, with its lowest 48 atoms held, in a cell of 1.40 nm² by 25 Å, with a dipole correction. Its k-mesh is 2×2 shifted for structures and 3×3 for energies, which are extrapolated from a Gaussian smearing of 0.2 eV. Each energy had a search for lower electronic states. rev-vdW-DF2's also tested for a magnet, and the other methods have spin only where it found one. Wavenumbers are with the slab held still, so by the reduced mass the stretch of a bond to one of its atoms is too low, by up to about half where that atom is much the lighter. Reactants and products are each at their lowest found, and apart, from runs that aren't among those timed here. Free molecules and solids were relaxed in rev-vdW-DF2 too, in cells and meshes of their own, and each method has one cutoff for them and the slab. Atoms count as bonded within 1.22 times the sum of their covalent radii plus 0.1 Å, and hollows of different stacking aren't told apart.", "search": "The learned potential PET-MAD began 18 scans and 40 guesses with the bonds half made, and refined the lowest, which it also tried at 24 other places. Another learned potential climbed from 32 copies of the lowest tops. DFT tried 3 of the lowest paths, and a lower one may exist. Moves between sites and conformers are taken to be faster than the step. One calculator jumped between all these structures, which is the likely cause of any warning on its trajectory's energy.", "known_errors": ["Against 15 barriers of small molecules on Ru, Rh, Ir and NiAl, derived from measurements (three are those of functionals that match molecular beams, one of them RPBE), the mean absolute error was 0.41 eV (46% of the mean size) in rev-vdW-DF2, 0.50 (55%) in r²SCAN+rVV10, 0.35 (39%) in optB88-vdW and 0.16 (18%) in RPBE. On average rev-vdW-DF2 put the 7 from the gas 0.56 eV (77%) too low, the 5 splittings on the surface 0.29 eV (31%) too low and the 3 recombinations 0.28 eV (22%) too high. In rev-vdW-DF2, 29 differences between them of over 0.2 eV (0.87 on average) were 58% off, and 86% had the right sign. So rev-vdW-DF2 missed our pass mark (0.2 eV and 25%, with differences under 50% off and 85% right in sign). RPBE met it. Trends between faces are barely tested. No measured case had a halogen, a precursor or a large ligand, or was on Mo or a silicide.", "A random 162 steps were searched again on PET-MAD alone, about three times as hard and from another seed. In rev-vdW-DF2 its top was over 0.1 eV lower (about 14% of a typical barrier) in 24, and that much higher in 11. Only 10 of the lower ones were converged saddles that lead to the products, and those were at most 0.5 eV lower.", "As a test of the program alone, VASP made r²SCAN+rVV10 single points on the same structures for 1099 steps of smaller fragments without spin. Its barriers differed from our DFT code's by a mean 0.004 eV (0.6% of their mean size), and by at most 0.03."], "outcome": "The top is a saddle that was converged on DFT's forces, with a negative curvature along its mode. DFT relaxations from its two sides gave the structures before and after it. Those could stop at 0.05 eV/Å, so either may be a shelf and no true minimum.", "top_above_the_reactants_eV": {"rev-vdW-DF2": 0.07, "r²SCAN+rVV10": 0.09, "optB88-vdW": 0.1, "RPBE": 0.17, "range": "0.10 eV, 93% of their mean size (0.03 eV without RPBE)"}, "top_above_the_free_molecule_eV": {"rev-vdW-DF2": -0.24, "r²SCAN+rVV10": -0.21, "optB88-vdW": -0.24, "RPBE": 0.14, "range": "0.38 eV, 183% of their mean size (0.03 eV without RPBE)", "signs": "differ, but only by RPBE's"}, "reaction_energy_eV": {"rev-vdW-DF2": -1.36, "r²SCAN+rVV10": -1.42, "optB88-vdW": -1.42, "RPBE": -1.27, "range": "0.15 eV, 11% of their mean size (0.06 eV without RPBE)", "signs": "agree"}, "rates": {"about": "By transition-state theory, at kT/h over the highest in free energy of the top and the two sides, with no tunnelling, diffusion or count of equivalent paths. Where two fragments meet, a constant is per site, and is to be multiplied by both coverages. The adsorbate's atoms vibrate harmonically on a rigid slab, with imaginary modes and those under 50 cm⁻¹ raised to that, which understates the entropy of what is loosely bound.", "°C": [200, 300, 400], "forward": {"rev-vdW-DF2_zero_point_change_to_the_top_eV": -0.08, "rev-vdW-DF2_prefactor_over_the_top_at_300_°C_per_s": "2.0e+12", "log10_rate_constant_per_s": {"rev-vdW-DF2": [12.4, 12.4, 12.4], "r²SCAN+rVV10": [12.2, 12.2, 12.3], "optB88-vdW": [12.1, 12.2, 12.2], "RPBE": [11.4, 11.6, 11.7], "range": [1.0, 0.8, 0.7], "range_without_RPBE": [0.3, 0.2, 0.2]}}, "backward": {"rev-vdW-DF2_zero_point_change_to_the_top_eV": -0.09, "rev-vdW-DF2_prefactor_over_the_top_at_300_°C_per_s": "2.0e+13", "log10_rate_constant_per_s": {"rev-vdW-DF2": [-1.1, 1.5, 3.3], "r²SCAN+rVV10": [-2.0, 0.8, 2.7], "optB88-vdW": [-2.0, 0.7, 2.7], "RPBE": [-1.2, 1.4, 3.3], "range": [0.9, 0.8, 0.6], "range_without_RPBE": [0.9, 0.8, 0.6]}}, "from_the_gas": {"about": "Of an ideal gas that is trapped at every collision, and then either leaves or takes this step, on 15 sites a nm².", "collisions_per_site_and_s_at_10_Pa": [9000.0, 8200.0, 7500.0], "log10_chance_per_collision": {"rev-vdW-DF2": [0.0, 0.0, -0.1], "r²SCAN+rVV10": [0.0, -0.1, -0.1], "optB88-vdW": [0.0, -0.1, -0.1], "RPBE": [-2.6, -2.4, -2.2], "range": [2.6, 2.4, 2.1], "range_without_RPBE": [0.0, 0.1, 0.0]}}}, "in_rev-vdW-DF2": {"apart": {"HBr*": "no bond to the slab", "Br*": "Br to 2 Al", "H*": "H to 2 Al"}, "along_the_path": {"before": {"eV_against_the_top_on_the_structures_mesh": -0.07, "parting_Br1–H2_Å": 1.48, "bonded": "no bond to the slab"}, "top": {"eV_against_the_top_on_the_structures_mesh": 0.0, "parting_Br1–H2_Å": 1.63, "bonded": "Br to 1 Al"}, "after": {"eV_against_the_top_on_the_structures_mesh": -1.6, "parting_Br1–H2_Å": 2.6, "bonded": "Br to 2 Al; H to 1 Al and 1 Ta"}}, "at_the_top": {"bonds_to_the_slab_Å": {"Br1–Al(s)": [2.86]}, "own_bonds_Å": {"Br1–H2": 1.63}, "bader_charge_e": -0.36, "bader_charges_e": {"Br1": -0.41, "H2": 0.04}, "work_function_eV": {"clean": 4.01, "with_it": 4.19}, "largest_move_of_a_slab_atom_Å": 0.05, "wavenumbers_cm-1": "335i 27 38 105 368 669", "structure_Å": "Br1 0.00 0.00 2.57; H2 0.35 0.79 1.18; Al(s) -0.08 -1.34 0.05"}}, "notes": ["No barrier was sought between the gas and its adsorbed state."], "notes_on_the_results": {"doubts": ["The minimum just after the top lies 0.22 eV below the products apart, so the way back from there is that much higher."]}, "run_times": ["a search for a fragment's poses with the learned potential PET-MAD (86 atoms): 99 s on 16 vCPUs (AMD EPYC).", "a search for a step's saddles with the learned potential PET-MAD (86 atoms): 1,285 s on 16 vCPUs (Intel Xeon).", "rev-vdW-DF2 search for a saddle and its ends in our DFT code, with the learned potential PET-MAD choosing the steps, 2 runs (86 atoms): 343 to 543 s each on 16 vCPUs (AMD EPYC).", "rev-vdW-DF2 relaxation of a slab in our DFT code (84 atoms): 35 s on 16 vCPUs (AMD EPYC).", "rev-vdW-DF2 single point on a slab in our DFT code, with a search for lower electronic states, 3 runs (84 to 86 atoms): 18 to 310 s each on 16 vCPUs (AMD EPYC, Intel Xeon).", "r²SCAN+rVV10 single point on a slab in our DFT code, with a search for lower electronic states, 2 runs (84 to 86 atoms): 123 to 126 s each on 16 vCPUs (AMD EPYC).", "optB88-vdW single point on a slab in our DFT code, with a search for lower electronic states, 2 runs (84 to 86 atoms): 29 to 210 s each on 16 vCPUs (AMD EPYC, Intel Xeon).", "RPBE single point on a slab in our DFT code, with a search for lower electronic states, 2 runs (84 to 86 atoms): 28 to 72 s each on 16 vCPUs (AMD EPYC, Intel Xeon).", "searches for saddles and their ends with a learned potential, and not DFT (86 atoms): 33 s on one shared H100.", "rev-vdW-DF2 force constants of an adsorbate by finite differences in our DFT code (86 atoms): 250 s on 16 vCPUs (AMD EPYC)."]}